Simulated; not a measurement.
{"formula": "BaMn(BO3)2", "space_group": "R-3", "property": "refractive index and optical absorption", "method": {"name": "r²SCAN+U by independent particles, moved to HSE06's gap, without excitons, local fields, phonons or spin–orbit coupling", "program": "dft", "known_error": "We have no test on magnets, and in our tests on 54 other crystals with direct gaps over 1.2 eV, it missed the refractive index measured below the gap by 3% on average."}, "notes": ["In a magnet one shift for all transitions is crude, and those within an ion's own shell, which colour many such crystals, are missing.", "The onsets share the error of HSE06's gap. In our tests on 44 magnetic insulators of 3d metals, HSE06 missed the measured gap, mostly an edge of absorption, by 0.7 eV on average, and was usually too wide.", "The remaining notes are on the crystal's structure and ground state.", "In our tests on oxides, the gap in r²SCAN with a U missed measured ones by 0.5 eV on average, and was about as often too wide as too narrow.", "r²SCAN+U can choose the wrong magnetic order, or give one to a crystal that really has none."], "caution": "The crystal's structure or ground state is in some doubt; see the notes after the results.", "structure": {"cell": {"a": 4.866, "c": 17.244}, "sites": [["Ba", "3a", 0, 0, 0], ["Mn", "3b", 0, 0, 0.5], ["B", "6c", 0, 0, 0.225], ["O", "18f", 0.0217, 0.4296, 0.8975]], "relaxed_in": "r²SCAN+U (U = 1.7 eV on Mn)", "starting_structure": "a calculated one from the Alexandria database"}, "values": {"refractive_index_at_long_wavelengths": 2.0, "electronic_permittivity": 4.01, "refractive_index_at_589_nm": 2.1, "refractive_index_at_589_nm_by_polarisation": {"across c": 2.17, "along c": 1.93}, "birefringence_at_long_wavelengths": 0.192, "birefringence_at_589_nm": 0.239, "abbe_number": 13, "onset_of_direct_absorption_at_1_per_μm_eV": 3.54, "onset_above_band_gap_eV": 0.12, "onset_of_direct_absorption_at_10_per_μm_eV": 3.58, "direct_absorption_at_589_nm_per_μm": 0, "efficiency_of_an_ideal_solar_cell_0.5_μm_thick_by_direct_absorption_percent": 1.1}, "ground_state": {"method": "r²SCAN+U", "program": "dft", "energy_above_hull_meV_per_atom": 21, "magnetic_order": "antiferromagnetic", "kind_of_order_is_decided_in_this_method": false}, "notes_on_the_results": {"notes": ["Every transition is moved up by 1.12 eV, which makes the least direct gap 3.54 eV, as in HSE06. The band gap in HSE06 is 3.43 eV, and without phonons nothing is absorbed between the two.", "The transition across r²SCAN+U's least direct gap is weak: its Kane energy 2|p|²/m is 0.15 eV, as a mean over polarisations (0.05 across c and 0.35 along c). No transition at that point up to 3.0 eV higher has a mean Kane energy of 1 eV. But absorption is strong just above that gap, so the transition across the least direct gap doesn't describe the edge.", "Up to 11 eV, the mean ε₂, smoothed, has 5 peaks, of which the lowest in energy and the most prominent are 3.7 at 3.7 eV, 4.1 at 4.2 eV, 3.9 at 5.6 eV and 2.9 at 9.8 eV.", "The remaining notes are on the crystal's structure and ground state.", "The magnetic order is undecided, since the lowest states are too close to rank with confidence.", "The gap depends on the order: in r²SCAN+U and on the same k-points, another state, with a net moment of 3.0 μB per formula unit, has a gap that is 0.08 eV narrower."]}, "run_times": {"this_property": ["HSE06 single point with band energies (20 atoms, 49 k-points, bands at 4 k-points, spin-polarised): 41 s on 16 vCPUs (AMD EPYC).", "r²SCAN+U single point with independent-particle optics, 2 runs (20 atoms, 200 k-points, spin-polarised): 21 s (1 k-point for the optics, 48 empty bands) and 6.4 min (74 empty bands) on 16 vCPUs (AMD EPYC).", "Together these used 2.0 vCPU-hours."]}}